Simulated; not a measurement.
{"formula": "Mn3Sn", "space_group": "P6_3/mmc", "property": "the elastic constants, and the bulk, shear and Young's moduli", "method": {"name": "small strains, starting from the crystal as relaxed in BLYP", "program": "our DFT code", "run_in": "BLYP", "as_run": ["Our DFT code strained the relaxed crystal, in BLYP."], "in_general": "The cell is strained slightly along each independent direction, its atoms are relaxed, and the elastic constants are read from the stresses, in the ground state's own method and magnetic order. The moduli are Hill's means for a dense polycrystal at 0 K. They say how a perfect crystal gives at first, and nothing of when it yields or breaks. Our DFT code, VASP or ABINIT gives the forces and stresses, and our own scripts fit the constants to them. Outside our DFT code they also relax the atoms, and they correct VASP's stress for its cutoff.", "caveats": ["Real crystals have a little extra Mn on the Sn sites. This is the ideal Mn₃Sn."]}, "notes": ["Our DFT code strained the relaxed crystal, in BLYP."], "caution": "Some of these results are doubtful; see the notes after them.", "structure": {"cell": {"a": 5.684, "c": 4.418}, "sites": [["Mn", "6h", 0.8494, 0.6988, 0.25], ["Sn", "2c", "1/3", "2/3", 0.25]], "relaxed_in": "BLYP", "starting_structure": "a measured one from the Crystallography Open Database"}, "values": {"bulk_modulus_in_GPa": 82, "shear_modulus_in_GPa": 39, "Young's_modulus_in_GPa": 101}, "notes_on_the_results": {"notes": ["Elastic constants in GPa (atoms relaxed under strains of about 2%, x along a and y in the plane of a and b, averaged over magnetic domains): C₁₁ = 131, C₁₂ = 64.2, C₁₃ = 53.9, C₃₃ = 134, C₄₄ = 43.6.", "A polycrystal, by Hill's mean: bulk modulus 82.2 GPa, shear modulus 38.8 GPa, Young's modulus 101 GPa, Poisson's ratio 0.30.", "A strain moves atoms by up to 0.06 Å, so a constant may depend on the strain's size."], "on_the_method": {"caveats": ["Its ground state is ferrimagnetic by opposed spins, unequal in size or number, on sites that are all alike in the starting structure."]}}, "run_times": {"this_calculation": ["Our DFT code, BLYP relaxation in a fixed cell for the elastic constants, 7 runs (8 atoms, 2,160 k-points, spin-polarised): from 2.0 min (3 steps) to 6.5 min (6 steps) on 16 vCPUs, summing to 29 min.", "Our DFT code, BLYP single point for the elastic constants (8 atoms, 2,160 k-points, spin-polarised): 69 s on 16 vCPUs (AMD EPYC).", "Together these used 8.0 vCPU-hours."]}}